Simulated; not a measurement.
{"formula": "VRuAs", "space_group": "F-43m", "property": "point defect", "of": {"defect": "Ge on As's site"}, "method": {"name": "r²SCAN supercell at one k-point, searched from several starting structures in PBEsol, corrected for its size, and set against HSE06's band edges", "program": "VASP 6.6.1, with our DFT code for the band edges and the permittivity, and pydefect 0.10.1 for the correction", "known_error": "Twenty-four acceptors' levels were 0.26 eV from measured ones on average, and mostly too deep; formation energies were 0.5 eV off for Schottky and Frenkel pairs, nearly all in halides, and a like calculation of neutral oxygen vacancies was 0.8 eV off."}, "notes": ["Charges from +1 to −1 were calculated, in a supercell of 48 atoms whose images lie 10.0 Å apart. There, at one mean-value k-point, away from Γ, VASP relaxed eight defect structures with PBEsol, and then, with r²SCAN, the best at each charge that the defect held. A relaxation stops, often at its first step in the second functional, once it is predicted to gain under 4 meV more in the first or 8 meV in the second, and that gain is counted. One that runs out of steps may have up to 50 meV left. The size correction (after Kumagai and Oba) uses a static permittivity of 45.", "This method can miss carriers that trap themselves on low-spin Co in its oxides, so it may miss one on Ru here, and a shallow level may in truth be deep.", "Only the nearest neighbours are listed, so longer bonds may be left out."], "caution": "The crystal's structure or ground state is in some doubt; see the notes after the results.", "values": {"host_band_gap_eV": 1.16, "stable_charges": [0, -1], "transition_levels": [{"charges": "0/-1", "above_valence_band_eV": 0.01, "below_conduction_band_eV": 1.16, "kind": "shallow acceptor"}], "formation_energy_with_fermi_level_at_valence_band_top_eV": {"0": 1.34, "-1": 1.35}, "formation_energy_with_fermi_level_in_mid_gap_eV": 0.77, "growth_for_these_energies": {"favours_the_defect": "most", "chemical_potentials_from_elements_at_0_K_eV": {"Ge": -0.85, "As": -0.64}, "in_equilibrium_with": ["solid VAs from the Materials Project", "solid Ru₂VGe from the Materials Project"]}}, "structure": {"cell": {"a": 5.75}, "sites": [["V", "4a", 0, 0, 0], ["Ru", "4c", 0.25, 0.25, 0.25], ["As", "4b", 0.5, 0.5, 0.5]], "relaxed_in": "r²SCAN", "starting_structure": "a calculated one from the Open Quantum Materials Database"}, "ground_state": {"method": "r²SCAN", "program": "our DFT code", "energy_above_hull_meV_per_atom": 0, "magnetic_order": "none"}, "notes_on_the_results": {"notes": ["Aligned by the mean electrostatic potential, HSE06's valence-band top lies 0.29 eV below r²SCAN's, and its conduction-band bottom 0.45 eV above r²SCAN's, whose gap is 0.43 eV with the supercell's settings. Unless it is said below, a deep level stays put while those edges move, so its depth changes by that edge's shift.", "The level (0/−1) is shallow: no deeper state of its hole was found by a search that began in PBEsol, and a hydrogen-like model with a calculated band mass of 0.8 free-electron masses binds it by under 0.01 eV.", "At a charge of −1, it has 4 Ru at 2.51 Å and 6 V at 2.86 Å, where As had 4 Ru at 2.49 Å and 6 V at 2.87 Å.", "The remaining notes are on the crystal's structure and ground state.", "Learned potentials relaxed some other structures of this formula and put them higher, and DFT didn't calculate them, so one may still be lower.", "In r²SCAN, a gap as narrow as this crystal's is often half the real one, or less."]}, "run_times": {"this_property": ["Our DFT code, r²SCAN single point (3 atoms, 6×6×6 k-mesh): 5 s on 4 vCPUs (AMD EPYC).", "Our DFT code, HSE06 single point with band energies (3 atoms, 7×7×7 k-mesh, bands at 7 k-points): 45 s on 16 vCPUs (AMD EPYC).", "Our DFT code, r²SCAN single point with band energies (3 atoms, 7×7×7 k-mesh, bands at 4 k-points): 5 s on 4 vCPUs (AMD EPYC).", "Our DFT code, r²SCAN DFPT Γ-point phonons, permittivity and Born charges with their ground state (3 atoms, 8×8×8 k-mesh, further k-points of its own for the field's response): 19 s on 4 vCPUs (AMD EPYC).", "pydefect, finite-size charge corrections, 7 runs: 2 to 3 s each on 4 vCPUs (AMD EPYC), summing to 20 s.", "Its runs, timed or not, include those on the perfect crystal, and any on an element, but not those behind its hull of competing phases."]}}